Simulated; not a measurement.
{"formula": "MnTa2O6", "space_group": "P2/c", "property": "relaxed structure and formation energy", "method": {"name": "r²SCAN+U (U = 1.7 eV on Mn)", "program": "dft", "known_error": "On oxides and halides with a U in our tests, it missed measured formation enthalpies by 0.03 eV per atom and volumes by 1% on average. Its competing phases and elements may have used any of our builds. Put on one zero, their energies agreed within 0.13 meV per atom in nine of ten, but about one magnetic run in fifty ended in another state."}, "notes": ["A learned potential took the relaxation's first steps, and DFT finished it. No distortion of lower symmetry was looked for, except any that an order of spins or orbitals brings, so the crystal may be unstable against one.", "The values with spin–orbit coupling rest on a further run, with no atom moved and the spins started along c. All the others leave it out.", "The hull is built from a list of measured and predicted phases of these elements, in the same method. Most of those were relaxed by a learned potential and then loosely by DFT, which in a few left the potential's cell as it was.", "The energies of the metals with a U, and of O₂, F₂ and Cl₂, each have a shift that is fitted to measured formation enthalpies.", "A label such as Ta1 counts that element's sites, in the structure's order.", "The formation energy is relative to Mn's fitted energy, bcc Ta and O₂'s fitted energy.", "In our tests on oxides of divalent Mn or Ni, the gap in r²SCAN with a U was mostly too narrow, by up to 1.8 eV.", "r²SCAN+U can choose the wrong magnetic order, or give one to a crystal that really has none."], "values": {"formation_energy_eV_per_atom": -2.98, "energy_above_hull_meV_per_atom": 22, "band_gap_eV": 2.3, "gap_is_direct": false, "least_direct_gap_eV": 2.35, "density_g_per_cm3": 8.06, "volume_Å3_per_atom": 11.74, "magnetic_order": "antiferromagnetic", "kind_of_order_is_decided_in_this_method": true, "net_moment_μB_per_formula_unit": 0.0, "formation_energy_with_spin_orbit_eV_per_atom": -2.976, "band_gap_with_spin_orbit_eV": 2.25, "dimensions_of_bonding": 3, "is_polar": false, "nearest_neighbours_Å": {"Ta–O": 1.84, "Mn–O": 2.1}, "neighbours": {"Mn": "6 O at 2.10 to 2.36 Å [MnO₆ octahedron, uneven bonds, angles 74 to 108°]", "Ta1": "6 O (2 at 1.84, 2 at 2.09 and 2 at 2.11 Å, the nearest two 103° apart) [TaO₆ octahedron, uneven bonds, angles 75 to 103°]", "Ta2": "6 O (2 at 1.98, 2 at 1.99 and 2 at 2.02 Å) [TaO₆ octahedron, angles 81 to 101°]", "Ta3": "6 O at 1.91 to 2.26 Å [TaO₆ octahedron, uneven bonds, angles 75 to 102°]", "O1": "1 Ta at 1.84 Å and 2 Mn at 2.12 and 2.16 Å", "O2 and O6": "2 Ta at 1.92 to 2.11 Å and 1 Mn at 2.10 to 2.12 Å", "O3": "3 Ta (1 at 1.98, 1 at 2.09 and 1 at 2.26 Å)", "O4 and O5": "2 Ta at 1.91 to 2.02 Å (134 to 137° apart) and 1 Mn at 2.25 to 2.36 Å"}, "shortest_distances_of_other_pairs_Å": {"Ta–Ta": 3.14, "Mn–Mn": 3.21, "Mn–Ta": 3.27}, "lowest_mixture_of_other_formulas": [{"formula": "Ta2O5", "space_group": "C2/c", "share_of_atoms": 0.518, "formation_energy_eV_per_atom": -3.196, "structure_is_by_analogy": true}, {"formula": "Mn3Ta2O8", "space_group": "C2/c", "share_of_atoms": 0.481, "formation_energy_eV_per_atom": -2.702, "structure_is_by_analogy": true}], "energy_above_that_mixture_meV_per_atom": -21}, "measured": ["Measured on MnTa2O6 (columbite, Pbcn): density 8.02 g/cm³ (X-ray density).", "Measured on MnTa2O6 (manganotantalite, Pbcn): density 8.003 g/cm³ (given as specific gravity).", "Measured on Ta2MnO6 (Pbcn): volume 11.71 Å³/atom (diffraction)."], "structure": {"cell": {"a": 7.068, "b": 5.748, "c": 10.759, "beta": 104.7}, "sites": [["Mn", "4g", 0.1532, 0.1839, 0.0812], ["Ta", "2e", 0, 0.6867, 0.25], ["Ta", "2f", 0.5, 0.8508, 0.25], ["Ta", "4g", 0.3362, 0.3341, 0.422], ["O", "4g", 0.0142, 0.1139, 0.8861], ["O", "4g", 0.0618, 0.4035, 0.379], ["O", "4g", 0.3001, 0.3676, 0.7806], ["O", "4g", 0.3331, 0.1168, 0.2832], ["O", "4g", 0.3619, 0.1289, 0.5648], ["O", "4g", 0.3816, 0.3959, 0.0496]], "relaxed_in": "r²SCAN+U (U = 1.7 eV on Mn)", "before_relaxation": {"source": "a calculated one from the Materials Project", "space_group": "P2/c", "cell": {"a": 7.146, "b": 5.819, "c": 10.859, "beta": 104.38}, "sites": [["Mn", "4g", 0.1554, 0.1768, 0.0819], ["Ta", "2e", 0, 0.6797, 0.25], ["Ta", "2f", 0.5, 0.8508, 0.25], ["Ta", "4g", 0.3362, 0.337, 0.422], ["O", "4g", 0.0121, 0.121, 0.8856], ["O", "4g", 0.0616, 0.3976, 0.3785], ["O", "4g", 0.301, 0.3705, 0.7814], ["O", "4g", 0.3346, 0.1141, 0.2853], ["O", "4g", 0.3617, 0.1333, 0.5657], ["O", "4g", 0.3806, 0.3942, 0.0485]]}}, "notes_on_the_results": {"notes": ["Through its 6 O, Mn shares edges with 1 Mn and 1 Ta, and corners with 8 Ta. Through its 6 O, Ta1 shares edges with 2 Ta, and corners with 6 Mn and 2 Ta (Ta–O–Ta 128°). Through its 6 O, Ta2 shares edges with 2 Mn, and corners with 8 Ta (Ta–O–Ta 128 to 137°). Through its 6 O, Ta3 shares edges with 2 Ta, and corners with 5 Mn and 3 Ta (Ta–O–Ta 129 to 137°).", "The crystal lies 22 meV per atom above another structure of this formula, a measured one (COD 8103683) in space group Pbcn. That structure has a formation energy of −3.002 eV per atom and 11.8 Å³ per atom, and is listed with 36 atoms in its primitive cell. On its own mesh of k-points, that structure's gap is 3.2 eV in r²SCAN+U (a full calculation may find another magnetic order, and a gap that differs by about 1 eV).", "The Mn₃Ta₂O₈ in the mixture lies 18 meV per atom below a measured form, which is in space group I4_1/a (COD 4343261).", "Occupations of the d shells' natural orbitals, out of 1 for each spin, with U = 1.7 eV on Mn: Mn, majority 1.00 × 2, 0.99, 0.98 × 2 and minority 0.09, 0.08, 0.03 × 3.", "The band gap is indirect, from the zone-boundary point k = (0, 0.5, 0) to the zone-boundary point k = (0.5, 0.5, 0). The least direct gap lies at a point near k = (0.17, 0.49, −0.11). Here k is in the reciprocal axes of the conventional cell."]}, "run_times": {"relaxation_and_ground_state": ["The learned potential PET-OMat, first guess at the structure, which DFT may not use (36 atoms): 11 s on 4 vCPUs (AMD EPYC).", "r²SCAN+U single point, 23 runs (spin-polarised): from 14 s (72 atoms, 12 k-points, light settings) to 2.3 min (36 atoms, 96 k-points) on 16 vCPUs, summing to 13 min.", "r²SCAN+U relaxation (36 atoms, 24 k-points, spin-polarised, 7 steps): 27 s on 16 vCPUs (Intel Xeon).", "r²SCAN+U single point with band energies, 4 runs (36 atoms, spin-polarised): from 35 s (18 k-points, bands at 14 k-points) to 2.4 min (96 k-points, bands at 79 k-points) on 16 vCPUs, summing to 5.6 min.", "r²SCAN+U+SOC single point with band energies (36 atoms, 18 k-points, bands at 14 k-points): 65 s on 16 vCPUs (Intel Xeon).", "Together these used 5.4 vCPU-hours."]}}